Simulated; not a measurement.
{"formula": "YAgTeSe", "space_group": "Cmm2", "property": "lattice thermal conductivity", "of": {"temperature_K": 600}, "method": {"name": "the phonons' Boltzmann equation with three-phonon, four-phonon and isotope scattering, and wave-like tunnelling between branches, on forces from r²SCAN+rVV10", "program": "The DFT code, phono3py 4.13 and FourPhonon 1.3, with our own scripts for the force constants", "known_error": "In our tests near 300 K, some in PBEsol, crystals that were too anharmonic for this method or had imaginary modes came out at 0.3 to 4 times the measured value."}, "notes": ["Te and Se are ordered here on sites with like surroundings, over which a real sample may mix them at random. The conductivity is the ordered model's. Scattering by disorder is left out, so the disordered alloy's may be several times lower, above all where it mixes unlike masses.", "Wavevectors q are in the reciprocal axes of the conventional cell.", "The values leave out spin–orbit coupling.", "The remaining notes are on the crystal's structure and ground state.", "r²SCAN+rVV10 puts Cu's and Ag's filled d levels too high, so such a compound's gap is typically 0.6 to 1.1 eV too narrow, and can close."], "caution": "Some of these results are doubtful; see the notes after them.", "structure": {"cell": {"a": 9.398, "b": 10.317, "c": 4.388}, "sites": [["Ag", "4c", 0.25, 0.25, 0], ["Y", "2a", 0, 0, 0.1556], ["Y", "2b", 0, 0.5, 0.7437], ["Te", "4e", 0, 0.2069, 0.6622], ["Se", "4d", 0.3002, 0, 0.2307]], "relaxed_in": "r²SCAN+rVV10", "starting_structure": "a calculated one from the Open Quantum Materials Database"}, "values": {"conductivity_W_per_m_K": null}, "ground_state": {"method": "r²SCAN+rVV10", "program": "dft", "energy_above_hull_meV_per_atom": 48, "magnetic_order": "none"}, "notes_on_the_results": {"notes": ["The conductivity isn't settled, since in displacements as large as thermal motion's at 600 K the cubic forces are 33.8% of the harmonic ones, and we trust force constants of the lattice at rest only up to 30%. The fitted force constants give no imaginary phonon.", "Its phonons' widths are on average 15.5% of their frequencies, counting none as over 100%, where we trust this perturbation theory only up to 8%. The solution itself came to 0.58 W/(m K), as a mean over directions. That and the figures below may be far off, and count as no values. In our tests, crystals that were too anharmonic mostly came out at 0.4 to 0.9 times their measured conductivities, but CuI at 4 times. The force constants were fitted to the forces in 178 randomly displaced supercells, with Born charges found by perturbation theory with r²SCAN.", "By direction, the solution came to 0.62 W/(m K) along a, 0.58 along b and 0.53 along c.", "The heat capacity is 1.55 MJ/(m³ K). In displacements as large as classical thermal motion's, the cubic forces are 34% of the harmonic ones. The strongest bonds set that figure, which says little of a loosely held atom. Over all the modes, most of which carry little heat, the phonons' widths are on average 15.5% of their frequencies. Four-phonon collisions make 28% of the scattering of those that carry the heat.", "Half of the heat is carried by phonons below 25 cm⁻¹, and nine tenths below 151, in a spectrum that reaches 221. Half is carried by free paths of over 7.7 nm, in modes that hold 0.54% of the heat capacity. Half is carried by phonons that are faster than 1.7 km/s, and half by those that live longer than 3.9 ps. These medians follow whichever modes still carry the heat, so more scattering can raise them.", "By frequency, in steps of 20 cm⁻¹ from zero, the shares of the heat are 39, 25, 7, 7, 7, 2, 2, 3, 2 and 5%, with 2% above 200. By branch, counted from the lowest at each wavevector, the first 6 carry 23, 24, 16, 4, 1 and 2%, and the other 18 together 30%.", "These are the 8 modes with the largest shares of the heat on this mesh of 1,470 wavevectors, each with its number of equivalent wavevectors, its frequency, speed and lifetime, and their joint share: branch 3 at q = (0, 0, 1/15), ×2, 17 cm⁻¹, 3.3 km/s, 23 ps, 4.1%; branch 1 at q = (0, 0, 1/15), ×2, 9 cm⁻¹, 1.9 km/s, 58 ps, 3.2%; branch 2 at q = (0, 0, 1/15), ×2, 11 cm⁻¹, 2.0 km/s, 42 ps, 2.8%; branch 2 at q = (0, 1/7, 0), ×2, 10 cm⁻¹, 2.1 km/s, 47 ps, 2.7%; branch 1 at q = (1/7, 1/7, 0), ×4, 14 cm⁻¹, 1.9 km/s, 28 ps, 2.7%; branch 2 at q = (1/7, 0, 0), ×2, 10 cm⁻¹, 1.8 km/s, 45 ps, 2.4%; branch 2 at q = (1/7, 0, 1/15), ×4, 14 cm⁻¹, 1.9 km/s, 23 ps, 2.2%; branch 3 at q = (1/7, 0, 0), ×2, 20 cm⁻¹, 3.5 km/s, 9.5 ps, 1.8%. The modes nearest Γ also stand for the longer waves that the mesh misses, so their shares, and those of the lowest frequencies, depend on the mesh. The four-phonon rates are sampled at random, so the lifetime and share of a mode that is scattered mostly that way can be far off.", "It would be 24% higher without four-phonon scattering, the same with one isotope of each element, and the same by relaxation times, which treat every collision as resisting the flow. Tunnelling between modes gives 44% of it, or 0.25 W/(m K), which is left out of the shares of the heat above. Our own correction for the longest sound waves, which phono3py's mesh samples poorly, gives 8% of the conductivity. In grains of 100 nm, whose walls scatter every phonon, it is 0.52 W/(m K), or 90% as much. That includes 0.25 W/(m K) of tunnelling, which was calculated again with the walls' scattering added to the modes' widths. Of the heat in those grains, tunnelling aside, half is carried below 34 cm⁻¹ and nine tenths below 160, and the lowest three branches carry 54%. With tunnelling, the conductivity within such a grain is 0.57 W/(m K) along a, 0.53 along b and 0.45 along c. Tunnelling isn't calculated again for the mean values without four-phonon scattering and with one isotope of each element, but is held at 0.25 W/(m K).", "By the fitted force constants, the lowest optical mode at Γ is 31 cm⁻¹, with 68% of its kinetic energy on Ag, 22% on Te and 11% on Se; and the lowest mode of the waves that double the cell, at q = (1, 0, 1/2), is 30 cm⁻¹, with 59% of its kinetic energy on Ag, 19% on Te and 12% on Se. Under 40 cm⁻¹ the fit can be off by tens of cm⁻¹, and can hide a weak instability. A mode can be low because its atoms are heavy, so these shares needn't show which atom is held most loosely.", "At 600 K its phonons are strongly damped. Heat then also shifts their frequencies, which is left out, and can change the value by a third or more.", "A separate calculation of its harmonic spectrum, by frozen waves, found no imaginary mode at its own wavevectors."]}, "run_times": {"this_property": ["Drawing of randomly displaced supercells: 2 s on 4 vCPUs (AMD EPYC).", "r²SCAN+rVV10 single point, 140 runs: from 6 s (32 atoms, 2×2×2 k-mesh) to 50 s (40 atoms, 12 k-points) on 16 vCPUs, summing to 42 min.", "r²SCAN+rVV10 single point, 42 runs: from 19 s to 44 s (both of those: 24 atoms, 12 k-points) on 4 vCPUs (Intel Xeon), summing to 23 min.", "r²SCAN DFPT permittivity and Born charges with their ground state (8 atoms, 120 k-points, further k-points of its own for the field's response): 67 s on 16 vCPUs (Intel Xeon).", "phono3py and FourPhonon, phonon Boltzmann transport with three-phonon scattering and randomly sampled four-phonon processes, after a fit of force constants to given forces (8 atoms, 1,470 three-phonon q-points): 5.5 min on 16 vCPUs (AMD EPYC).", "Together these used 14 vCPU-hours."]}}